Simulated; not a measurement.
{"material": "amorphous Al₈₂Zr₁₈ oxide", "family": "amorphous high-κ oxides", "design": {"base": "Al", "second": "Zr", "second_percent": 18, "third": null, "third_percent": 0, "fourth": null, "fourth_percent": 0, "nitrogen": 0}, "nominal_atomic_percent": {"Al": 31.66, "O": 61.39, "Zr": 6.95}, "method": "One cell of this glass, which learned potentials quenched from the melt and DFT then relaxed. One cell's values scatter about the glass's. Springs kept the hot anions from pairing. So fast a quench leaves more disorder than a real glass has, and the composition may really crystallise or unmix. VASP then calculated the cells in r²SCAN+rVV10 at one k-point, without spin. A cell counts as relaxed if no force is over 0.15 eV/Å. A learned potential proposes how the ions follow a strain or a field, and directions in which it slides are pinned. That can leave one cell's modulus a fifth too high. The moduli are Voigt's averages, an upper bound. Neighbours are counted within 1.32 times the cation's usual distance to its three nearest anions, and their means are over the cations. The mean bond length averages each kind of bond's median. The formation energy is from the elements' crystals and molecules, whose runs had their own cutoff and k-meshes, with no correction. The electrons' responses are plain r²SCAN's. The spectrum is of independent electrons on a finer mesh, with the empty bands raised by HSE06's shift. Tauc's line is fitted where α is 30,000 to 200,000 per cm, and no gap is given where it ends well below the cells' lowest transitions. The index is at 633 nm, from ε∞ in a finite field, with that spectrum's dispersion.", "check_against_measurements": {"summary": "Against measurements on dense films and bulk glasses of oxides and oxynitrides, this method's mean error, and its root-mean-square error in a change, were: density 1% low and 5% (45 cases); Young's modulus 18% low and 21% (29 cases); index 1% high and 3% (34 cases); dielectric constant κ 3% low and 37% (76 cases); Tauc gap 13% low and 23% (31 cases, and 1 with no value). Over amorphous materials of all sorts, they were 1% high and 2% for 50 bond lengths, and 1% high and 13% for 53 coordination numbers. No formation energy or thermal conductivity was compared.", "properties": {"density": {"bar": "met", "least_change_taken_as_resolved": "12%"}, "Young's modulus": {"bar": "missed, with an error in a change of 21% (23% among films), against a bar of 11% and 64% for predicting no change", "least_change_taken_as_resolved": "26%"}, "refractive index": {"bar": "missed, with an error in a change of 4.1% among films, against a bar of 3.5% and 19% for predicting no change", "least_change_taken_as_resolved": "7%"}, "dielectric constant κ": {"bar": "missed, with an error in a change of 37% (45% among films), against a bar of 15% and 90% for predicting no change", "least_change_taken_as_resolved": "57%"}, "Tauc gap": {"bar": "missed, with an error in a change of 23%, against a bar of 9% and 39% for predicting no change", "least_change_taken_as_resolved": "26%"}, "mean bond length": {"bar": "missed, with an error in a change of 2.7% among films, against a bar of 2% and 22% for predicting no change", "least_change_taken_as_resolved": "4%"}, "mean coordination number": {"bar": "missed, with an error in a change of 13% (15% among films), against a bar of 10% and 69% for predicting no change", "least_change_taken_as_resolved": "17%"}}}, "atoms_in_the_cell": {"Al": 32, "O": 62, "Zr": 7}, "density_g_per_cm3": 3.806, "youngs_modulus_gpa": 179.256, "mean_coordination": 4.974, "mean_bond_length_angstrom": 1.883, "formation_energy_ev_per_atom": -3.313, "static_dielectric_constant": 10.748, "refractive_index": 1.811, "tauc_gap_ev": 5.448, "bulk_modulus_gpa": 141.865, "shear_modulus_gpa": 69.511, "electronic_dielectric_constant": 3.213, "hse06_gap_between_levels_at_gamma_ev": 5.496, "failures": [], "structure_from_the_learned_potential": {"cubic_cell_side_angstrom": 10.291, "positions_angstrom": {"Al": [[5.053, 7.694, 1.474], [6.206, 7.889, 8.813], [4.723, 0.29, 8.556], [8.353, 6.246, 0.035], [3.207, 6.911, 5.12], [0.825, 2.367, 5.94], [0.462, 5.18, 5.155], [2.123, 1.715, 9.221], [9.602, 6.568, 2.964], [7.46, 4.016, 8.45], [7.627, 1.753, 2.226], [9.075, 3.945, 2.45], [6.206, 4.12, 0.698], [1.54, 9.317, 10.019], [9.464, 1.361, 7.717], [2.83, 3.658, 4.484], [0.677, 4.523, 10.28], [9.136, 8.825, 8.969], [3.903, 2.008, 6.499], [5.807, 5.675, 3.474], [2.127, 7.136, 1.238], [6.369, 0.019, 6.267], [9.829, 6.165, 7.606], [6.022, 2.81, 4.324], [1.84, 4.281, 7.584], [3.613, 4.861, 1.48], [7.341, 1.369, 9.518], [3.762, 9.96, 4.424], [4.725, 3.659, 8.711], [9.795, 0.273, 0.938], [9.066, 8.127, 5.705], [8.429, 1.071, 4.658]], "O": [[9.776, 5.636, 9.477], [0.43, 9.25, 5.412], [10.133, 6.642, 5.78], [8.428, 0.147, 8.541], [7.624, 3.451, 1.55], [6.259, 2.848, 9.623], [7.095, 5.168, 9.835], [4.505, 4.465, 10.273], [3.535, 4.805, 7.927], [1.34, 2.586, 4.232], [3.001, 7.755, 6.74], [5.314, 4.632, 2.2], [2.017, 5.382, 0.708], [2.097, 9.015, 1.494], [8.491, 2.577, 8.546], [8.222, 5.244, 7.336], [3.088, 0.471, 5.889], [2.487, 3.097, 6.331], [6.391, 7.082, 2.547], [8.244, 1.039, 0.728], [1.363, 5.964, 7.846], [6.654, 4.479, 4.496], [3.097, 1.85, 0.687], [8.995, 7.807, 7.522], [5.901, 9.317, 7.833], [4.387, 2.85, 4.932], [5.339, 1.174, 7.117], [7.742, 7.813, 9.722], [4.938, 7.675, 10.02], [2.241, 5.386, 4.872], [2.187, 7.637, 9.81], [0.598, 9.177, 8.418], [2.905, 3.722, 2.682], [8.733, 2.432, 3.453], [0.309, 4.027, 6.473], [8.778, 5.815, 1.665], [9.929, 8.935, 0.346], [2.798, 8.459, 4.265], [9.765, 4.987, 3.744], [6.864, 1.606, 5.26], [7.974, 9.675, 5.583], [5.408, 9.564, 4.908], [5.971, 4.003, 7.428], [0.91, 0.873, 0.034], [9.18, 8.142, 3.637], [7.41, 7.235, 5.216], [7.806, 0.148, 3.138], [4.815, 6.283, 4.825], [0.199, 3.443, 1.396], [3.703, 2.194, 8.401], [5.231, 9.275, 2.244], [3.708, 6.67, 1.961], [0.247, 0.474, 2.558], [0.934, 7.071, 2.585], [5.856, 1.925, 2.653], [1.003, 1.327, 7.578], [5.684, 0.481, 10.052], [9.535, 1.54, 5.944], [2.972, 10.135, 8.896], [1.379, 3.408, 9.101], [3.168, 0.689, 3.101], [5.475, 6.711, 7.705]], "Zr": [[6.508, 5.713, 6.288], [3.37, 6.707, 8.48], [6.936, 8.743, 3.748], [1.76, 9.484, 6.881], [0.969, 8.992, 3.298], [4.61, 0.798, 1.553], [1.651, 2.093, 2.192]]}}, "structure_relaxed_by_dft": {"cubic_cell_side_angstrom": 10.285, "positions_angstrom": {"Al": [[5.052, 7.693, 1.477], [6.194, 7.886, 8.808], [4.718, 0.293, 8.55], [8.345, 6.25, 0.04], [3.208, 6.91, 5.126], [0.826, 2.357, 5.934], [0.464, 5.175, 5.151], [2.119, 1.715, 9.222], [9.593, 6.57, 2.964], [7.458, 4.017, 8.449], [7.622, 1.755, 2.222], [9.067, 3.951, 2.444], [6.197, 4.122, 0.698], [1.542, 9.312, 10.012], [9.459, 1.36, 7.715], [2.831, 3.655, 4.48], [0.675, 4.524, 10.271], [9.128, 8.819, 8.963], [3.904, 2.01, 6.493], [5.806, 5.669, 3.47], [2.128, 7.14, 1.236], [6.372, 0.018, 6.267], [9.826, 6.158, 7.601], [6.025, 2.806, 4.321], [1.838, 4.271, 7.574], [3.608, 4.861, 1.479], [7.335, 1.369, 9.51], [3.766, 9.95, 4.426], [4.723, 3.648, 8.705], [9.781, 0.267, 0.942], [9.065, 8.121, 5.705], [8.43, 1.069, 4.651]], "O": [[9.765, 5.63, 9.476], [0.431, 9.238, 5.423], [10.128, 6.635, 5.776], [8.417, 0.147, 8.535], [7.612, 3.455, 1.552], [6.255, 2.853, 9.616], [7.089, 5.172, 9.829], [4.495, 4.475, 10.257], [3.535, 4.786, 7.906], [1.341, 2.577, 4.225], [2.997, 7.745, 6.746], [5.306, 4.628, 2.197], [2.018, 5.384, 0.702], [2.107, 9.017, 1.49], [8.485, 2.578, 8.539], [8.225, 5.237, 7.332], [3.084, 0.472, 5.887], [2.484, 3.09, 6.32], [6.391, 7.074, 2.545], [8.243, 1.051, 0.725], [1.361, 5.953, 7.847], [6.654, 4.473, 4.489], [3.085, 1.853, 0.68], [8.987, 7.8, 7.521], [5.893, 9.309, 7.823], [4.389, 2.854, 4.927], [5.338, 1.176, 7.111], [7.73, 7.813, 9.719], [4.93, 7.68, 10.018], [2.244, 5.384, 4.872], [2.18, 7.633, 9.799], [0.592, 9.177, 8.42], [2.901, 3.72, 2.676], [8.732, 2.436, 3.45], [0.311, 4.021, 6.466], [8.769, 5.811, 1.668], [9.913, 8.922, 0.351], [2.804, 8.45, 4.261], [9.77, 4.985, 3.737], [6.862, 1.6, 5.255], [7.971, 9.666, 5.576], [5.408, 9.556, 4.91], [5.972, 4.0, 7.42], [0.901, 0.866, 0.034], [9.18, 8.146, 3.64], [7.413, 7.226, 5.211], [7.806, 0.152, 3.132], [4.815, 6.277, 4.822], [0.196, 3.447, 1.388], [3.7, 2.186, 8.394], [5.232, 9.273, 2.246], [3.707, 6.668, 1.961], [0.245, 0.469, 2.56], [0.93, 7.08, 2.576], [5.852, 1.923, 2.656], [1.004, 1.331, 7.577], [5.681, 0.489, 10.045], [9.532, 1.531, 5.941], [2.968, 10.131, 8.894], [1.384, 3.408, 9.099], [3.172, 0.69, 3.106], [5.469, 6.698, 7.707]], "Zr": [[6.508, 5.702, 6.282], [3.372, 6.679, 8.484], [6.941, 8.737, 3.743], [1.765, 9.476, 6.889], [0.968, 8.993, 3.304], [4.598, 0.798, 1.553], [1.641, 2.098, 2.19]]}}, "run_times": ["melt and quench on the learned potential PET-MAD-S 1.6 (with VASP's single points, to correct its pressure), 6 runs (101 atoms): 3,335 to 5,422 s each on 4 vCPUs (AMD EPYC, Intel Xeon).", "r²SCAN+rVV10 relaxation in VASP, 6 runs (101 atoms): 153 to 423 s each on 16 vCPUs (AMD EPYC, Intel Xeon).", "r²SCAN response to a field in VASP, 4 runs (101 atoms): 501 to 1,337 s each on 16 vCPUs (AMD EPYC, Intel Xeon).", "r²SCAN+rVV10 force constants in VASP, 4 runs (101 atoms): 334 to 976 s each on 16 vCPUs (AMD EPYC, Intel Xeon).", "r²SCAN+rVV10 elastic constants in VASP, 5 runs (101 atoms): 759 to 1,149 s each on 16 vCPUs (AMD EPYC, Intel Xeon).", "HSE06 levels in VASP, 4 runs (101 atoms): 106 to 178 s each on 16 vCPUs (AMD EPYC, Intel Xeon).", "r²SCAN optical spectrum in VASP, 4 runs (101 atoms): 325 to 666 s each on 16 vCPUs (AMD EPYC, Intel Xeon).", "r²SCAN+rVV10 elastic constants in VASP, with no result: 842 s on 16 vCPUs (AMD EPYC)."]}